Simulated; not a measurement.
{"material": "amorphous Hf₅₀Si₂₃Lu₁₄Al₁₃ oxide", "nominal_atomic_percent": {"Al": 4.54, "Hf": 17.45, "Lu": 4.89, "O": 65.1, "Si": 8.03}, "how_its_cells_were_made": "The learned potential PET-MAD-S 1.6 cooled 6 melts of about 100 atoms (starting temperature 4300 to 4400 K) at 94 to 97 K/ps, with its pressure corrected to DFT's, to 45% of their starting temperature, and then to 300 K in a few ps. VASP, in r²SCAN+rVV10 without spin, then relaxed each glass's atoms and volume at 0 K. Springs kept the hot anions from pairing. So fast a quench leaves more disorder than a real glass has, and the composition may really crystallise or unmix.", "cell": "Number 2 of 6. One cell's values scatter about the glass's.", "atoms_in_the_cell": {"Al": 5, "Hf": 18, "Lu": 5, "O": 67, "Si": 8}, "structure": {"method": "A learned potential's quench, last relaxed in r²SCAN+rVV10 by our DFT code.", "cubic_cell_side_angstrom": 10.847, "positions_angstrom": {"Al": [[10.8, 3.39, 6.34], [1.69, 9.01, 8.34], [0.71, 7.39, 10.57], [6.5, 2.02, 10.29], [3.96, 8.0, 2.63]], "Hf": [[4.76, 5.03, 1.76], [1.01, 4.52, 0.81], [0.58, 8.25, 2.54], [9.75, 9.0, 7.69], [7.98, 3.69, 1.56], [9.09, 0.64, 10.61], [8.3, 8.12, 0.18], [1.03, 5.93, 7.72], [3.49, 3.66, 9.66], [7.39, 4.19, 6.4], [9.36, 6.83, 5.15], [6.47, 9.21, 5.5], [9.5, 4.4, 9.47], [0.75, 1.66, 9.01], [4.17, 1.86, 1.55], [4.23, 6.65, 7.4], [6.58, 5.38, 9.45], [8.47, 1.24, 7.42]], "Lu": [[6.4, 10.13, 1.74], [4.83, 1.69, 7.02], [6.26, 9.44, 8.76], [0.82, 0.41, 5.45], [1.81, 5.59, 4.05]], "O": [[0.97, 4.97, 5.9], [0.28, 0.91, 0.17], [4.26, 9.03, 1.15], [9.07, 2.92, 6.5], [8.08, 6.17, 10.52], [10.37, 9.51, 3.89], [4.78, 7.58, 9.44], [7.3, 7.24, 4.52], [3.79, 6.7, 1.05], [0.74, 3.99, 2.74], [1.28, 9.97, 1.85], [3.25, 1.44, 10.61], [9.82, 4.14, 0.67], [8.58, 10.07, 0.95], [1.37, 3.33, 10.0], [6.01, 4.45, 4.93], [2.41, 7.6, 7.5], [5.15, 6.73, 3.08], [7.29, 10.35, 7.0], [7.34, 7.93, 2.05], [10.73, 6.74, 3.78], [3.92, 3.07, 5.76], [9.04, 3.25, 3.15], [2.93, 5.19, 8.41], [5.18, 0.03, 5.58], [2.26, 1.56, 2.09], [10.27, 7.05, 6.93], [2.7, 10.8, 4.65], [8.73, 8.78, 5.76], [10.81, 4.23, 7.94], [2.38, 7.66, 3.34], [5.73, 3.24, 1.65], [3.7, 4.45, 3.47], [9.62, 2.37, 9.24], [1.98, 10.62, 9.07], [4.56, 10.77, 8.53], [6.53, 9.04, 10.76], [2.9, 1.97, 8.28], [7.61, 10.15, 3.9], [8.78, 5.06, 5.28], [7.0, 5.37, 2.3], [0.55, 1.8, 7.07], [4.81, 0.66, 3.02], [0.32, 5.8, 9.8], [2.36, 8.15, 10.21], [7.42, 0.82, 9.3], [0.73, 9.67, 6.93], [10.66, 1.3, 2.65], [5.55, 8.16, 6.91], [3.71, 5.78, 5.62], [5.73, 5.31, 7.6], [6.79, 2.33, 6.96], [0.23, 8.27, 9.06], [10.29, 8.06, 0.81], [4.98, 4.94, 10.5], [0.3, 2.57, 4.79], [5.2, 2.66, 9.18], [5.59, 0.87, 0.5], [4.83, 9.14, 3.85], [9.83, 0.01, 8.65], [7.42, 3.69, 10.24], [3.12, 3.92, 0.91], [7.94, 1.82, 0.87], [8.16, 5.03, 8.11], [8.29, 8.48, 8.97], [9.43, 0.36, 5.66], [1.21, 6.43, 1.29]], "Si": [[10.57, 2.8, 3.31], [4.22, 10.65, 4.27], [0.99, 0.68, 1.67], [3.87, 7.9, 10.8], [3.34, 0.66, 9.23], [4.41, 4.39, 5.0], [6.78, 6.81, 3.04], [9.04, 10.01, 4.63]]}}, "density": {"method": "The volume that VASP's r²SCAN+rVV10 gave after the learned potential's quench.", "known_error": "It was 4% from the measured density (root mean square) in 45 oxide glasses and dense films.", "g_per_cm3": 7.18}, "thermal_conductivity": {"method": "Calculated by the harmonic theory of Allen and Feldman, in r²SCAN+rVV10 without spin, by our plane-wave PAW DFT code. That relaxed the cell's atoms again at its volume, to 0.003 eV/Å, and found its force constants by perturbation theory, at 500 eV and Γ. They were interpolated to 4×4×4 wavevectors, with the long-ranged forces of the Born charges. A mode's diffusivity sums its couplings to the others by the heat flux, and we gave that sum's delta function a Gaussian's standard deviation of 1.2 meV, which is four spacings of the lower half of the modes. The modes have Bose–Einstein statistics, and the structure is frozen at every temperature. Anharmonicity, the long free paths of sound waves, any electrons' heat and a film's interfaces are left out.", "known_error": "It usually reads low, and it failed its check on films. For about 55 bulk oxide glasses at room temperature, it gave a median 0.8 of the measured value, and 0.65 to 1.1 for eight in ten. About a quarter of those were measured as diffusivities, which we multiplied by our own heat capacities. For 19 oxide and nitride films the median was 0.8 too, but that range was 0.5 to 1.6, and it predicted the changes between one laboratory's films no better than assuming none. In–Zn and In–Ga–Zn oxides read 0.45 to 0.75, and no oxide of Hf or Zr could be checked. Other temperatures are nearly unchecked, and the cold values can be much lower still, as Si₃N₄'s was at 100 K.", "at_300_k_w_per_m_k": 0.698, "along_x_y_and_z_at_300_k_w_per_m_k": [0.76, 0.693, 0.64], "by_temperature_w_per_m_k": {"100 K": 0.344, "150 K": 0.471, "200 K": 0.57, "250 K": 0.643, "300 K": 0.698, "400 K": 0.769, "500 K": 0.811, "600 K": 0.836}}, "dielectric_response": {"method": "Perturbation theory in r²SCAN+rVV10 by our DFT code, on a shifted 2×2×2 mesh, with the ions' part from the harmonic modes at Γ. One soft mode can dominate that part in a cell.", "known_error": "These weren't themselves checked against measurements. In 356 oxide cells both constants were a median 2% above those of a method in VASP, whose static constant erred by about 25% against measured oxides. That one was 1.6 to 1.8 times too high for five of nine films with much La or Zr, and only 0.4 to 0.6 of the four highest measured constants, those of Nb₂O₅, SrTa₂O₆, LaLuO₃ and a bismuth borate.", "electronic_dielectric_constant": 3.63, "static_dielectric_constant": 14.3, "mean_born_charges_e": {"Al": 2.99, "Hf": 4.78, "Lu": 3.77, "O": -2.2, "Si": 3.44}}, "run_times": ["r²SCAN+rVV10 relaxation, perturbation theory with a field and Allen–Feldman sums in our DFT code (103 atoms): 737 s on 16 vCPUs (AMD EPYC)."]}